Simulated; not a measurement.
{"formula": "HfCoIrZn", "space_group": "F-43m", "property": "magnetic moments under pressure", "method": {"name": "r²SCAN, from cells of slightly less and more volume with the shape and atoms relaxed, at 0 K", "program": "dft", "known_error": "In our tests of r²SCAN on three strongly magnetic metals, the net moment's fall with pressure was within 12% of the measured one in two of them, but three times too small in YFe₂, and in 29 crystals whose d ln m/d ln V was 1 or more, another meta-GGA found no magnetic order in half, and typically differed by a factor of two in the rest."}, "notes": ["The values leave out spin–orbit coupling.", "The remaining notes are on the crystal's structure and ground state.", "r²SCAN puts the magnetic metals Cr, Fe and Co too low in energy beside many of their compounds, so one that has been made can seem unstable, most of all where that element is among its competing phases.", "r²SCAN can give a metal moments that are too large, or that the real one lacks, and can choose the wrong order."], "caution": "The crystal's structure or ground state is in some doubt; see the notes after the results.", "structure": {"cell": {"a": 6.171}, "sites": [["Hf", "4a", 0, 0, 0], ["Co", "4c", 0.25, 0.25, 0.25], ["Ir", "4d", 0.75, 0.75, 0.75], ["Zn", "4b", 0.5, 0.5, 0.5]], "relaxed_in": "r²SCAN", "starting_structure": "a calculated one from the Open Quantum Materials Database"}, "values": {"log_moment_slope_with_log_volume": 2.79, "hydrostatic_bulk_modulus_GPa": 178}, "ground_state": {"method": "r²SCAN", "program": "dft", "energy_above_hull_meV_per_atom": 85, "magnetic_order": "antiferromagnetic"}, "notes_on_the_results": {"notes": ["With 2% less and more volume (steps of 0.02 in ln V), and the shape and atoms relaxed, in the same magnetic order, the pressure changes by +3.72 and −3.41 GPa, which is a bulk modulus of 178 GPa.", "The integral of the spin density's size, which is 0.42 μB per atom, changes by −5.88% when squeezed and by +5.27% when stretched, so d ln m/d ln V is 2.79.", "The remaining notes are on the crystal's structure and ground state.", "In its magnetic order, a distortion strains the crystal by up to 1.0%, which is averaged out in the structure that is given."]}, "run_times": {"this_property": ["r²SCAN relaxation in a fixed cell, 5 runs (16 atoms, 392 k-points, spin-polarised, 1 step): 38 to 52 s each on 16 vCPUs (AMD EPYC), summing to 3.9 min."]}}